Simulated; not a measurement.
{"formula": "IrNb3S8", "space_group": "C2/m", "property": "Bader charges", "method": {"name": "r²SCAN+rVV10, with Bader's analysis of the density", "program": "our DFT code", "known_error": "In our tests on over 100 crystals, our DFT code's and VASP's mean charges of an element differed by 0.01 e in the median, and by about 0.3 e at most, in perchlorates, where our DFT code's match a calculation with all the electrons."}, "notes": ["Sites are numbered by element in the order of the structure's list, and are given only where an element's atoms differ by 0.05 e or more.", "A Bader charge is not an oxidation state: in a salt it's usually smaller, and in an alloy it also counts how the atoms share the space.", "Our own script averages the atoms' charges, and gives any maximum of the density on a bond between two like atoms of a non-metal or metalloid to those atoms.", "Electrons between the atoms, as in an electride, count as an atom's unless the density has a maximum there.", "The values leave out spin–orbit coupling."], "caution": "The crystal's structure or ground state is in some doubt; see the notes after the results.", "structure": {"cell": {"a": 11.604, "b": 6.709, "c": 8.301, "beta": 134.42}, "sites": [["Ir", "2a", 0, 0, 0], ["Nb", "2b", 0, 0.5, 0], ["Nb", "4e", 0.25, 0.25, 0], ["S", "4i", 0.0346, 0, 0.7442], ["S", "4i", 0.4613, 0, 0.2563], ["S", "8j", 0.2087, 0.244, 0.2545]], "relaxed_in": "r²SCAN+rVV10", "starting_structure": "a calculated one from the Materials Project"}, "values": {"mean_charges_e": {"Ir": 0.53, "Nb": 1.88, "S": -0.77}, "charges_of_unlike_sites_e": {"S1": -0.74, "S2": -0.88, "S3": -0.73}, "mean_basin_volumes_Å3": {"Ir": 15.3, "Nb": 11.9, "S": 22.5}}, "ground_state": {"method": "r²SCAN+rVV10", "program": "our DFT code", "energy_above_hull_meV_per_atom": 101, "magnetic_order": "none"}, "notes_on_the_results": {"notes": ["The remaining notes are on the crystal's structure and ground state.", "Another structure of this formula, one built by analogy in space group Cc, lies 47 meV per atom below the crystal."]}, "run_times": {"this_property": ["Our DFT code, r²SCAN+rVV10 single point with Bader charges (12 atoms, 360 k-points): 20 s on 16 vCPUs (Intel Xeon)."]}}